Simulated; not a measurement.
{"formula": "Ca2GeO4", "space_group": "Pnma", "property": "point defect", "of": {"defect": "interstitial O"}, "method": {"name": "HSE06 supercell at one k-point, with the atoms relaxed from where r²SCAN left them after a search in PBEsol, and corrected for its size, with r²SCAN's changes of energy in a larger supercell of 280 atoms", "program": "VASP 6.6.1, with our DFT code for the band gap and the permittivities, and pydefect 0.10.1 for the correction", "known_error": "This sort of defect wasn't checked systematically, but donors' levels deeper than 0.1 eV were 0.3 eV from measured ones on average, and anion vacancies' 0.5 eV; those tests had no larger supercell and no relaxation in the hybrid."}, "notes": ["Charges from +2 to −2 were calculated, in a supercell of 112 atoms whose images lie 12.5 Å apart. There, at one mean-value k-point, away from Γ, VASP relaxed 43 defect structures with PBEsol, and then, with r²SCAN, the best at each charge that the defect held. A relaxation stops, often at its first step in the second functional, once it is predicted to gain under 4 meV more in the first or 8 meV in the second, and that gain is counted. One that runs out of steps may have up to 50 meV left. The size correction (after Kumagai and Oba) uses a static permittivity of 7.6 to 8.1 by axis.", "Each charge's spin was chosen at a k-point that splits degenerate levels, and in PBEsol unless another came close there, so a higher one may be the true one. Only its likeliest places were calculated, so a lower one may have been missed. Only the nearest neighbours are listed, so longer bonds may be left out.", "The remaining notes are on the crystal's structure and ground state.", "The gap in r²SCAN is typically 20 to 30% too narrow, by our tests."], "caution": "Some of these results are doubtful; see the notes after them.", "structure": {"cell": {"a": 11.388, "b": 6.778, "c": 5.238}, "sites": [["Ca", "4a", 0, 0, 0], ["Ca", "4c", 0.2204, 0.25, 0.4922], ["Ge", "4c", 0.4039, 0.25, 0.9303], ["O", "4c", 0.0461, 0.25, 0.7124], ["O", "4c", 0.4072, 0.25, 0.2634], ["O", "8d", 0.1637, 0.5438, 0.2837]], "relaxed_in": "r²SCAN", "starting_structure": "a measured one from the Crystallography Open Database"}, "values": {"host_band_gap_eV": 5.49, "stable_charges": [2, 1, 0, -1, -2], "transition_levels": [{"charges": "+2/+1", "above_valence_band_eV": 0.2, "below_conduction_band_eV": 5.3}, {"charges": "+1/0", "above_valence_band_eV": 1.24, "below_conduction_band_eV": 4.25}, {"charges": "0/-1", "above_valence_band_eV": 3.19, "below_conduction_band_eV": 2.3}, {"charges": "-1/-2", "above_valence_band_eV": 3.26, "below_conduction_band_eV": 2.23}], "capture_of_a_carrier": {"charge_before": -1, "captures": "hole", "zero_phonon_line_eV": 3.19, "relaxation_energy_eV": 3.57, "mean_phonon_energy_meV": null, "huang_rhys_factor": null, "classical_barrier_to_nonradiative_capture_eV": null, "emission_peak_if_radiative_eV": null, "emission_width_at_300_K_eV": null}}, "ground_state": {"method": "r²SCAN", "program": "our DFT code", "energy_above_hull_meV_per_atom": 0, "magnetic_order": "none"}, "notes_on_the_results": {"notes": ["VASP then relaxed the perfect cell and five of the defect's structures in HSE06, on the same lattice. The perfect cell's atoms moved by up to 0.01 Å, which gained 0.04 eV, and the defect's structures were given the same moves beforehand. The valence-band top is the perfect cell's highest level, moved by r²SCAN's step from its k-point to the true top. The gap of 5.49 eV is HSE06's by our DFT code on r²SCAN's structure, plus the 0.03 eV by which relaxing widened it at the cell's k-point.", "With r²SCAN, VASP also relaxed the states that are stable or nearly so in a larger supercell, of 280 atoms whose images lie 16.9 Å apart, and corrected them likewise. That changed their energies by −0.01 eV at +2, −0.01 eV at +1, 0.00 eV at 0, +0.02 eV at −1 and +0.05 eV at −2. HSE06 wasn't run in that cell, and its energies at those charges are given the same changes.", "As the Fermi level rises through the gap, the defect's charge goes from +2 to +1, then 0, then −1, then −2. (+2/+1) lies 0.20 eV above the valence-band top and 5.30 eV below the conduction-band bottom. (+1/0) lies 1.24 eV above the valence-band top and 4.25 eV below the conduction-band bottom. (0/−1) lies 3.19 eV above the valence-band top and 2.30 eV below the conduction-band bottom. (−1/−2) lies 3.26 eV above the valence-band top and 2.23 eV below the conduction-band bottom.", "Counting from the valence-band top, the study from r²SCAN's energies, in HSE06's gap of 5.46 eV on r²SCAN's structure, has (+2/+1) at 0.04 eV; (+1/0) at 1.21 eV; (0/−1) at 2.91 eV; (−1/−2) at 3.23 eV.", "At a charge of −2, it has 1 Ge at 1.93 Å and 4 Ca at 2.31 to 2.71 Å. At a charge of −1, with one unpaired electron and 82% of the atoms' spin on one O, it has 1 Ge at 2.07 Å, 4 Ca at 2.37 to 2.73 Å and 2 O at 2.51 Å. At a charge of 0, it has 1 O at 1.46 Å. At a charge of +1, with one unpaired electron and 93% of the atoms' spin on two O, it has 1 O at 1.32 Å. At a charge of +2, it has 2 O at 1.43 to 1.46 Å, and one O atom has moved 0.9 Å towards it.", "The defect's own relaxation in HSE06 gained 0.09 eV at +2, 0.11 eV at +1, 0.04 eV at 0, 0.01 eV at −1 and 0.01 eV at −2.", "At a charge of −1 the defect can capture a hole from the valence-band top, which frees 3.19 eV. The atoms then rearrange, by 8.2 amu^½ Å in mass-weighted distance, and give 3.57 eV to phonons, which is more than that, so it gives off no light. Of that relaxation, 0.32 eV is the correction for the cell's size, mostly for the ions' polarisation beyond it. The motion and its forces are only those within the cell. An atom moves by 1.5 Å or more, so that distance is too long if a like site lies nearer. By the forces that set off that motion, the phonons' mean energy is 21 meV, and so the Huang–Rhys factor is 171. The two states' parabolas cross 0.01 eV up, which is the classical barrier to capture without light. Any error in HSE06's gap passes into these energies. One pair of parabolas doesn't describe so long a move, so the phonons' energy, the Huang–Rhys factor and the barrier can't be trusted. In our one test, HSE06 put the emission of C in GaN 0.6 eV too low.", "That near the valence-band top, and at so high a charge, (+2/+1) may not lie in the gap at all, given the error of the correction for the cell's size.", "The charge −1 is stable by only 0.03 eV, which is within this method's error, so it may not be stable at all. In the study in r²SCAN, the last hole at a charge of +2 is bound hardly more deeply, if at all, than one that traps itself in the perfect crystal, which gains 0.78 eV with its self-interaction avoided. So it may belong or pass to the host, and that charge may not be stable. HSE06 often makes so wide a gap too narrow, by a few tenths of an eV or, in the widest, by over 2 eV, so levels may lie further from one edge or both than is given, and one just inside the true gap may be missed.", "The remaining notes are on the crystal's structure and ground state.", "Learned potentials relaxed some other structures of this formula and put them higher, and DFT didn't calculate them, so one may still be lower."]}, "run_times": {"this_property": ["Our DFT code, r²SCAN single point (28 atoms, 24 k-points): 15 s on 4 vCPUs (AMD EPYC).", "Our DFT code, HSE06 single point with band energies (28 atoms, 18 k-points, bands at 6 k-points): 3.6 min on 16 vCPUs (AMD EPYC).", "Our DFT code, r²SCAN single point with band energies (28 atoms, 64 k-points, bands at 4 k-points): 23 s on 16 vCPUs (AMD EPYC).", "Our DFT code, r²SCAN DFPT Γ-point phonons, permittivity and Born charges with their ground state (28 atoms, 24 k-points, further k-points of its own for the field's response): 71 s on 16 vCPUs (AMD EPYC).", "pydefect, finite-size charge corrections, 43 runs: 2 to 4 s each on 4 vCPUs, summing to 1.9 min.", "Its runs, timed or not, include those on the perfect crystal, and the semilocal search for the defect's structures."]}}